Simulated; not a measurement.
{"step": "Mo(CH2CHCH2)Cp(CO)2* → Mo(CH2CHCH2)(CO)2* + (Cp)*", "covered_by": "H*, 18 in the cell, or 10.8 a nm²", "abbreviations": {"Cp": "cyclopentadienyl, C5H5"}, "face": "Mo(321)", "about": "Part of a network of reactions for the thermal atomic layer deposition of Mo on itself. The slab was cut from the crystal at rev-vdW-DF2's lattice (a = 3.149 Å), and is 8.2 Å thick, with its lowest 45% of atoms held. It has narrow (110) terraces, between close-packed steps. In rev-vdW-DF2's tests of this slab with Cl, CO and an adatom, a finer k-mesh than the energies' moved an energy of adsorption by up to 0.02 eV (0.9%), a wider cell (where the site was the same) by 0.010 eV (0.5%), and more held layers by 0.007 eV (0.4%), where the percentages are of those energies' mean size.", "method": "Plane-wave PAW DFT in our DFT code. rev-vdW-DF2 made the structures and vibrations, from starts that learned potentials proposed, and r²SCAN+rVV10, optB88-vdW and RPBE are single points on those structures. optB88-vdW is close kin to rev-vdW-DF2, so their agreement shows little. RPBE has no dispersion, so it binds large fragments too weakly, to the slab and to each other. A star marks what is adsorbed. Energies are electronic, with no zero-point energy unless they say so. PET-MAD ran with D3 dispersion. The slab is Mo99, with its lowest 45 atoms held, in a cell of 1.67 nm² by 25 Å, with a dipole correction. Its k-mesh is 2×2 shifted for structures and 2×2 shifted for energies, which are extrapolated from a Gaussian smearing of 0.2 eV. Each energy had a search for lower electronic states. rev-vdW-DF2's also tested for a magnet, and the other methods have spin only where it found one. In a bond or a structure the slab's atoms are marked (s) and the layer's (l), and z is from the slab's highest atom under the layer alone. Atoms count as bonded within 1.22 times the sum of their covalent radii plus 0.1 Å, and hollows of different stacking aren't told apart. Wavenumbers are with the slab held still, so by the reduced mass the stretch of a bond to one of its atoms is too low, by up to about half where that atom is much the lighter. The layer is held still too, so the stretch of a heavy atom's bond to one of its light atoms can be several times too low. The layer's copies are spectators, and whatever the equation names is added to them. Every structure has that same count, which stay whole on the slab but are arranged anew, and its energy is taken against the layer alone, as its own search arranged it, which needn't be the lowest way. What is added can squeeze the spectators into the rest of a small cell, which can cost more than on a wide face at this coverage. Only a metal atom that is added, bare or in a complex, may bond to spectators, and not if one of its ligands is their like. Any other bond to one counts as another species, and so as another step. Whether such a layer would form, or last at a process's temperature, isn't tested here. Each reactant and product is at its lowest found, in a cell of its own with the whole layer. But Mo(CH2CHCH2)Cp(CO)2* was sought by landing the free molecule, so a lower form may lie behind a barrier. A path may pass through such a form, and the values still count from the given one.", "the_layer_alone_in_rev-vdW-DF2": {"copies_by_their_bonds": {"H to 2 Mo": 9, "H to 3 Mo": 9}}, "search": "The learned potential PET-MAD began 32 scans, tried tops in 96 further arrangements of the spectators, and refined the lowest. A further search put DFT's top on the clean face among the spectators. DFT tried only the lowest few paths, and a lower one may exist. Moves between sites, of the spectators too, are taken to be faster than the step.", "known_errors": ["Against 15 barriers of small molecules on Ru, Rh, Ir and NiAl, derived from measurements (three are those of functionals that match molecular beams, one of them RPBE), the mean absolute error was 0.41 eV (46% of the mean size) in rev-vdW-DF2, 0.50 (55%) in r²SCAN+rVV10, 0.35 (39%) in optB88-vdW and 0.16 (18%) in RPBE. On average rev-vdW-DF2 put the 7 from the gas 0.56 eV (77%) too low, the 5 splittings on the surface 0.29 eV (31%) too low and the 3 recombinations 0.28 eV (22%) too high. In rev-vdW-DF2, 29 differences between them of over 0.2 eV (0.87 on average) were 58% off, and 86% had the right sign. So rev-vdW-DF2 missed our pass mark (0.2 eV and 25%, with differences under 50% off and 85% right in sign). RPBE met it. Trends between faces are barely tested. No measured case had a halogen, a precursor or a large ligand, or was on Mo or a silicide.", "In all 26 whole reactions that were checked against tabulated enthalpies (of metal halides, carbonyls and RuO₄), all four methods put the way from the gaseous precursor to the film too far uphill, by a mean 1.6 to 1.9 eV a molecule (47% to 57% of the mean size). Their spread doesn't show this error, and how it's shared among the steps is unknown.", "That check is of clean faces. Among spectators only two values were checked, water's binding among O on Ru and CO's barrier to burning among O on Rh (with 0.44 of a layer, against the measured 0.5), and the mean absolute error was 0.18 eV (20% of the mean size) in rev-vdW-DF2, 0.33 (37%) in r²SCAN+rVV10, 0.18 (21%) in optB88-vdW and 0.27 (30%) in RPBE. These are too few for a pass.", "A lower arrangement may exist. A fragment that is no step's reactant has seldom had such a start.", "Of 161 random states and tops on covered faces, a search twice as long from another seed found one lower by over 0.1 eV for 29 (18%), by 1.12 eV at most, and only a higher one for 25. It found one for 1 of the 2 that had none.", "In 14 random cases with no spin in the narrower cells, VASP's r²SCAN+rVV10 gave the saddles' heights over their two ends within 0.008 eV of this program's on average (1.0% of their mean size), and 0.04 eV at worst."], "outcome": "The top is a saddle that was converged on DFT's forces, with a negative curvature along its mode. DFT relaxations from its two sides gave the structures before and after it. Those could stop at 0.05 eV/Å, so either may be a shelf and no true minimum.", "top_above_the_reactants_eV": {"covered": {"r²SCAN+rVV10": 0.49, "optB88-vdW": 0.26, "RPBE": 0.29}, "clean": {"rev-vdW-DF2": 0.53, "r²SCAN+rVV10": 0.59, "optB88-vdW": 0.51}}, "top_above_the_free_molecule_eV": {"covered": {"rev-vdW-DF2": -2.62, "r²SCAN+rVV10": -3.08, "optB88-vdW": -2.04, "RPBE": 1.03, "range": "4.11 eV, 187% of their mean size (1.04 eV without RPBE)", "signs": "differ, but only by RPBE's"}, "clean": {"rev-vdW-DF2": -5.16, "r²SCAN+rVV10": -5.76, "optB88-vdW": -4.66, "RPBE": -1.91}}, "rise_of_the_top_from_the_clean_face_eV": {"rev-vdW-DF2": 2.54, "r²SCAN+rVV10": 2.69, "optB88-vdW": 2.62, "RPBE": 2.94, "range": "0.40 eV, 15% of their mean size (0.15 eV without RPBE)", "signs": "agree"}, "entrance": "PET-MAD pressed the molecule through the layer onto the slab and lifted it off in several ways, and DFT relaxed only the highest point of the lowest one or two, with the height of its centre held and springs that keep its bonds from stretching far, which can raise it. A point whose layer then moved by over 0.8 Å is passed over, so the easiest way in may be lower. It lay 2.3 Å from the slab, and at -0.33 eV against the free molecule in rev-vdW-DF2. So no clear barrier over the gas was seen, but the potential may hide one further in. The layer moved by up to 0.3 Å in that relaxation, so a point further in may lie higher.", "rates": {"about": "By transition-state theory, at kT/h over the highest in free energy of the top and the two sides, with no tunnelling, diffusion or count of equivalent paths. Where two fragments meet, a constant is per site, and is to be multiplied by both coverages. The adsorbate's atoms vibrate harmonically on a rigid slab, with imaginary modes and those under 50 cm⁻¹ raised to that, which understates the entropy of what is loosely bound. They leave out the layer's own vibrations and the entropy of its arrangements. The products apart have no energy here, so no rise to them is counted.", "°C": [200, 300, 400], "forward": {"rev-vdW-DF2_zero_point_change_to_the_top_eV": 0.01, "rev-vdW-DF2_prefactor_over_the_top_at_300_°C_per_s": "2.7e+13", "log10_rate_constant_per_s": {"rev-vdW-DF2": [8.5, 9.4, 10.1], "r²SCAN+rVV10": [8.0, 9.0, 9.7], "optB88-vdW": [10.4, 11.0, 11.5], "RPBE": [10.1, 10.8, 11.2], "range": [2.4, 2.0, 1.8], "range_without_RPBE": [2.4, 2.0, 1.8]}}, "from_the_gas": {"about": "Of an ideal gas that is trapped at every collision, and then either leaves or takes this step, on 15 sites a nm². It assumes a free way to where the path begins, which may be a ready hole in the layer, so the real chance may be orders of magnitude lower.", "collisions_per_site_and_s_at_10_Pa": [5000.0, 4600.0, 4200.0], "log10_chance_per_collision_if_the_way_in_is_free": {"rev-vdW-DF2": [0.0, 0.0, 0.0], "r²SCAN+rVV10": [0.0, 0.0, 0.0], "optB88-vdW": [0.0, 0.0, 0.0], "RPBE": [-17.5, -15.7, -14.5], "range": [17.5, 15.7, 14.5], "range_without_RPBE": [0.0, 0.0, 0.0]}}}, "in_rev-vdW-DF2": {"apart": {"Mo(CH2CHCH2)Cp(CO)2*": "Mo to 6 Mo; C to 3 Mo (×3); H to 1 Mo (×3); C to 1 Mo (×5); C to 2 Mo (×2); O to 1 Mo (×2)"}, "along_the_path": {"before": {"eV_against_the_top_on_the_structures_mesh": -0.16, "parting_Mo1–C18_Å": 2.24, "bonded": "Mo to 6 Mo; C to 3 Mo (×2); H to 1 Mo; C to 1 Mo (×3); C to 2 Mo; O to 1 Mo; C to 4 Mo; O to 3 Mo"}, "top": {"eV_against_the_top_on_the_structures_mesh": 0.0, "parting_Mo1–C18_Å": 2.53, "bonded": "Mo to 6 Mo; C to 2 Mo; H to 1 Mo; C to 1 Mo (×5); C to 3 Mo; O to 1 Mo; C to 4 Mo; O to 3 Mo"}, "after": {"eV_against_the_top_on_the_structures_mesh": -0.34, "parting_Mo1–C18_Å": 3.18, "bonded": "Mo to 6 Mo; C to 2 Mo; H to 1 Mo; C to 1 Mo (×5); C to 3 Mo; O to 1 Mo; C to 4 Mo; O to 3 Mo"}}, "at_the_top": {"bonds_to_the_slab_Å": {"Mo1–Mo(s)": [2.75, 2.76, 2.79, 3.06, 3.08, 3.42], "C2–Mo(s)": [2.38, 2.44], "H4–Mo(s)": [2.11], "C10–Mo(s)": [2.65], "C12–Mo(s)": [2.44], "C14–Mo(s)": [2.33], "C16–Mo(s)": [2.4], "C18–Mo(s)": [2.68], "C20–Mo(s)": [2.13, 2.28, 2.35], "O21–Mo(s)": [2.11], "C22–Mo(s)": [2.19, 2.28, 2.29, 2.33], "O23–Mo(s)": [2.13, 2.34, 2.4]}, "own_bonds_Å": {"Mo1–C5": 2.55, "C2–C5": 1.46, "Mo1–C7": 2.35, "C5–C7": 1.4, "C10–C12": 1.46, "C12–C14": 1.43, "C14–C16": 1.43, "Mo1–C18": 2.53, "C10–C18": 1.44, "C16–C18": 1.44, "Mo1–C20": 2.09, "C20–O21": 1.31, "Mo1–C22": 2.11, "C22–O23": 1.44}, "bader_charge_e": -2.85, "bader_charges_e": {"Mo1": 0.87, "C2": -0.35, "C5": -0.1, "C7": -0.19, "C10": -0.23, "C12": -0.2, "C14": -0.14, "C16": -0.15, "C18": -0.16, "C20": -0.08, "O21": -1.08, "C22": -0.52, "O23": -1.01}, "work_function_eV": {"the_layer_alone": 5.09, "with_it": 4.22}, "wavenumbers_cm-1": "63i 92 100 121 124 147 164 173 197 207 252 261 266 272 288 306 317 333 364 377 392 413 426 472 479 502 550 569 640 650 673 733 763 772 780 829 834 861 869 911 933 956 961 1019 1030 1038 1044 1124 1186 1196 1221 1243 1277 1293 1306 1356 1375 1398 1485 2677 2842 3021 3046 3051 3088 3093 3107 3115 3129", "to_the_nearest_spectators_Å": ["H6–H(l) 1.88", "H4–H(l) 2.15", "H3–H(l) 2.30"], "structure_Å": "Mo1 0.00 0.00 0.95; C2 1.63 2.90 1.27; H3 1.01 3.63 1.82; H4 2.68 3.32 1.26; C5 1.69 1.62 1.97; H6 2.64 1.09 1.89; C7 0.75 1.13 2.87; H8 -0.06 1.77 3.23; H9 1.08 0.36 3.58; C10 1.26 -1.96 2.33; H11 1.99 -1.29 2.78; C12 1.58 -3.34 1.97; H13 2.59 -3.75 1.95; C14 0.39 -4.13 2.09; H15 0.35 -5.22 2.08; C16 -0.70 -3.25 2.39; H17 -1.71 -3.55 2.66; C18 -0.16 -1.93 2.58; H19 -0.71 -1.13 3.09; C20 -1.21 1.71 1.00; O21 -1.64 2.60 1.85; C22 -1.47 -1.24 0.08; O23 -2.71 -1.89 0.40; Mo(s) -0.03 -0.77 -1.69; Mo(s) 2.28 0.56 -1.52; Mo(s) -2.06 0.81 -0.75; Mo(s) 0.39 2.21 -0.64; Mo(s) 0.04 -2.95 0.12; Mo(s) 2.42 -1.63 -0.03; Mo(s) 2.66 3.59 -0.83; Mo(s) -1.64 3.76 0.09; Mo(s) -2.38 -2.14 -1.69; Mo(s) -4.42 -0.63 -0.72; Mo(s) -2.48 -4.19 0.00; H(l) 3.00 0.14 0.30; H(l) 4.37 3.29 -0.07; H(l) 2.03 5.62 1.29"}}, "notes": ["In RPBE the reactant lies above the free molecule at this structure, so barriers and rates from that state mean little there."], "doubts": ["Some of these results are doubtful; see the notes after them."], "notes_on_the_results": {"doubts": ["Mo(CH2CHCH2)Cp(CO)2* has a ring that lies on the surface, and holds its Mo by only one carbon, so it's well on the way to splitting.", "Mo(CH2CHCH2)Cp(CO)2* on the clean face has a ring that lies on the slab, and holds its Mo by only one carbon, so it's well on the way to splitting.", "In rev-vdW-DF2 1 of 5 starts of Mo(CH2CHCH2)Cp(CO)2* on the clean face didn't stay as they were. The lowest of those became MoCp(CO)2* + CH2CHCH2*, 0.60 eV above the given state, which may be short-lived."]}, "run_times": ["a search for a fragment's layers with the learned potential PET-MAD (139 atoms): 1,909 s on 16 vCPUs (AMD EPYC).", "anneals by molecular dynamics, and relaxations with a learned potential, and not DFT (117 atoms): 124 s on one shared H100.", "relaxations with a learned potential, and not DFT (117 atoms): 2 s on one shared H100.", "rev-vdW-DF2 relaxation of a slab in our DFT code, 4 runs (117 atoms): 101 to 269 s each on 16 vCPUs (AMD EPYC, Intel Xeon).", "rev-vdW-DF2 single point on a slab in our DFT code, with a search for lower electronic states, 4 runs (117 to 140 atoms): 66 to 940 s each on 16 vCPUs (AMD EPYC).", "a search for a fragment's poses with the learned potential PET-MAD (122 atoms): 4,320 s on 16 vCPUs (Intel Xeon).", "a search for a step's saddles with the learned potential PET-MAD, 3 runs (122 to 140 atoms): 1,611 to 4,395 s each on 16 vCPUs (AMD EPYC, Intel Xeon).", "a search for a fragment's poses among spectators with the learned potential PET-MAD (140 atoms): 3,074 s on 16 vCPUs (Intel Xeon).", "rev-vdW-DF2 search for a saddle and its ends in our DFT code, with the learned potential PET-MAD choosing the steps (140 atoms): 4,647 s on 16 vCPUs (AMD EPYC).", "r²SCAN+rVV10 single point on a slab in our DFT code, with a search for lower electronic states, 2 runs (117 to 140 atoms): 314 to 362 s each on 16 vCPUs (AMD EPYC).", "optB88-vdW single point on a slab in our DFT code, with a search for lower electronic states, 2 runs (117 to 140 atoms): 72 to 93 s each on 16 vCPUs (AMD EPYC, Intel Xeon).", "RPBE single point on a slab in our DFT code, with a search for lower electronic states, 2 runs (117 to 140 atoms): 82 to 104 s each on 16 vCPUs (Intel Xeon).", "rev-vdW-DF2 force constants of an adsorbate by finite differences in our DFT code, 4 runs (140 atoms): 1,206 to 1,812 s each on 16 vCPUs (AMD EPYC, Intel Xeon)."]}